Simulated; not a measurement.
{"title": "Ge in place of Si, by its depth in H-covered Si(001)-2×1, strained by −3.0% in its plane", "sort": "surface segregation", "process": "epitaxy on Si from the vapour, or its doping, pretreatment or contamination", "equation": "Ge (deep) + Si (shallow) → Ge (shallow) + Si (deep)", "surface": "H-covered Si(001)-2×1, strained by −3.0% in its plane: rows of dimers, eight to a cell. Each dangling bond bears H.", "series": [{"series": "surface segregation, as the strain changes (dopant: Ge; crystal: Si; face: (001)-2×1; cover: H)", "what_changes": "the strain", "here": "strained by −3.0% in its plane"}, {"series": "surface segregation, as the cover changes (dopant: Ge; crystal: Si; face: (001)-2×1; strain: strained by −3.0% in its plane)", "what_changes": "the cover", "here": "H"}, {"series": "surface segregation, as the dopant changes (crystal: Si; face: (001)-2×1; cover: H; strain: strained by −3.0% in its plane)", "what_changes": "the dopant", "here": "Ge"}], "method": {"slab": "The slab has 14 atomic layers, and was built, before its strain, at the bulk's r²SCAN+rVV10 lattice constants. Its lowest two layers are held, as is the underside's ending of H. The top's reconstruction and cover were chosen, and weren't tested against others. The dopant was relaxed from the lattice's sites. No other form, such as an interstitial, was searched for. For this record DFT relaxed all but the 64 held atoms of the slab's 272 (GeSi₂₂₃H₄₈), in a periodic cell of 14.91 by 14.91 Å at 90° (2.22 nm²) that is 32.5 Å high.", "dft": "Plane-wave PAW DFT in our DFT code, with a cutoff of 510 eV (around which the plane waves fade out), the single k-point (0.25, 0.25), Gaussian smearing of 0.02 eV and a dipole correction. Structures were converged on r²SCAN+rVV10's own forces, to 0.03 eV/Å unless a doubt says otherwise, by our optimiser, in which a learned potential only chooses the next point. Each energy is then a single point with a search for lower electronic states, magnetic ones included. The values in HSE06-D3(BJ), rev-vdW-DF2 and RPBE are such single points on r²SCAN+rVV10's structures, and not those methods' own minima or saddles. RPBE has no dispersion term, so can put a state that dispersion binds, as it does a large adsorbed molecule, far too high.", "search": "Each slab was relaxed by DFT from the built lattice, with no search for rebuilt forms, so a lower form may exist."}, "known_errors": ["This sort of step missed our check against measurements. Against 6 measured segregation enthalpies on Si(001) and Ge(001), r²SCAN+rVV10 was off by 0.29 eV on average (53% of their mean size), and too low in 4. On the same structures the error was 0.30 eV (53%) in HSE06-D3(BJ), 0.26 eV (47%) in rev-vdW-DF2, 0.28 eV (51%) in RPBE. Of 9 differences over 0.3 eV between those cases, r²SCAN+rVV10 had the right sign in 8, and was off by 0.39 eV (72%) on average. The references are all one laboratory's, from growth that may not have reached equilibrium, and no compound was checked.", "On our structures, mostly of non-metals, VASP's single points repeated 133 of r²SCAN+rVV10's barriers to 0.008 eV on average (1% of their mean size), and 159 reaction energies to 0.012 eV (1%). A finer k-mesh moved such values by under 0.01 eV on average (under 1%), and by 0.17 eV at most.", "Segregation energies can depend more on the k-mesh than that average, where the dopant gives a carrier. A dopant can also give its carrier to the surface's own states, and its energy then needn't have levelled off by the deep reference's layer.", "Energies are electronic ones, extrapolated to no smearing, with no zero-point, thermal or entropy terms and no spin–orbit coupling. They hold for this slab and coverage, and the slab's size wasn't varied for this case."], "values": [{"quantity": "segregation energy to the top atomic layer", "definition": "The neutral slab's energy with the Ge atom there, less that with it in the ninth atomic layer, so it's negative where the shallower site is favoured. There is one Ge atom to 222 Å² of the face, so neither state is the dilute bulk's. In a covered site the Ge atom starts bonded to that site's H.", "eV": {"r²SCAN+rVV10": 0.08, "HSE06-D3(BJ)": 0.07, "rev-vdW-DF2": 0.06, "RPBE": 0.05}, "agreement": "The slab's 3 methods with dispersion agree on the sign, and span 0.02 eV. RPBE, without dispersion, has the same sign as r²SCAN+rVV10."}, {"quantity": "segregation energy to the second atomic layer", "definition": "As for the value before, at this site.", "eV": {"r²SCAN+rVV10": -0.01, "HSE06-D3(BJ)": -0.01, "rev-vdW-DF2": -0.02, "RPBE": -0.02}, "agreement": "The slab's 3 methods with dispersion agree on the sign, and span 0.01 eV."}, {"quantity": "segregation energy to the third atomic layer (between the dimer rows)", "definition": "As for the value before, at this site.", "eV": {"r²SCAN+rVV10": -0.02, "HSE06-D3(BJ)": -0.02, "rev-vdW-DF2": -0.03, "RPBE": -0.03}, "agreement": "The slab's 3 methods with dispersion agree on the sign, and span 0.01 eV."}, {"quantity": "segregation energy to the third atomic layer (under a dimer row)", "definition": "As for the value before, at this site.", "eV": {"r²SCAN+rVV10": 0.01, "HSE06-D3(BJ)": 0.02, "rev-vdW-DF2": 0.01, "RPBE": 0.02}, "agreement": "The slab's 3 methods with dispersion agree on the sign, and span 0.01 eV."}, {"quantity": "segregation energy to the fourth atomic layer (between the dimer rows)", "definition": "As for the value before, at this site.", "eV": {"r²SCAN+rVV10": -0.03, "HSE06-D3(BJ)": -0.03, "rev-vdW-DF2": -0.04, "RPBE": -0.04}, "agreement": "The slab's 3 methods with dispersion agree on the sign, and span 0.01 eV."}, {"quantity": "segregation energy to the fourth atomic layer (under a dimer row)", "definition": "As for the value before, at this site.", "eV": {"r²SCAN+rVV10": 0.03, "HSE06-D3(BJ)": 0.04, "rev-vdW-DF2": 0.03, "RPBE": 0.04}, "agreement": "The slab's 3 methods with dispersion agree on the sign, and span 0.01 eV."}, {"quantity": "segregation energy to the sixth atomic layer", "definition": "As for the value before, at this site.", "eV": {"r²SCAN+rVV10": 0.0, "HSE06-D3(BJ)": 0.0, "rev-vdW-DF2": 0.0, "RPBE": 0.0}, "agreement": "The slab's 3 methods with dispersion span 0.00 eV."}], "states": {"about": "All of these are r²SCAN+rVV10's, unless a key names another method. An atom's number is its place in the cell, and a bonded neighbour is any atom within about 1.3 times the sum of the covalent radii, which at a saddle can be a mere contact. Bader's charges are left out where their basins were doubtful, and on a slab with covalent bonds between like atoms, where their signs can mislead. Löwdin's are on another scale, and are too positive by the electrons that their orbitals miss, as their mean shows. A slab's gap and edges are those of the whole thin slab at its k-points, surface states and underside included, so they aren't the material's own. Those points omit Γ, so they can overstate even the slab's gap, and serve only to compare states. The dipole is the whole cell's, and is positive where its positive end is on top.", "each": [{"state": "Ge in the top atomic layer", "formula": "GeSi₂₂₃H₄₈", "forms_relaxed_by_dft": 1, "bonded_neighbours_Å": {"Ge11": "H271 1.53, Si23 2.36, Si27 2.36, Si12 2.43"}, "loewdin_charges_e": {"Ge11": 0.03, "mean of all atoms": 0.04}, "gap_eV": {"r²SCAN+rVV10": 1.12, "HSE06-D3(BJ)": 1.55}, "band_edges_from_the_vacuum_eV": {"r²SCAN+rVV10": {"highest_filled": -4.87, "lowest_empty": -3.75}, "HSE06-D3(BJ)": {"highest_filled": -5.11, "lowest_empty": -3.55}}, "dipole_e_Å": 0.27, "positions_Å": "Ge11 8.12 7.46 24.97; Si12 10.55 7.46 24.94; Si23 7.55 5.57 23.66; Si27 7.55 9.34 23.66; H271 7.52 7.46 26.38"}, {"state": "Ge in the second atomic layer", "formula": "GeSi₂₂₃H₄₈", "forms_relaxed_by_dft": 1, "bonded_neighbours_Å": {"Ge23": "Si7 2.36, Si11 2.36, Si38 2.37, Si39 2.37"}, "loewdin_charges_e": {"Ge23": -0.1, "mean of all atoms": 0.04}, "gap_eV": {"r²SCAN+rVV10": 1.12, "HSE06-D3(BJ)": 1.55}, "band_edges_from_the_vacuum_eV": {"r²SCAN+rVV10": {"highest_filled": -4.87, "lowest_empty": -3.75}, "HSE06-D3(BJ)": {"highest_filled": -5.11, "lowest_empty": -3.55}}, "dipole_e_Å": 0.26, "positions_Å": "Si7 8.14 3.70 24.96; Si11 8.14 7.49 24.96; Ge23 7.53 5.59 23.69; Si38 5.56 5.59 22.37; Si39 9.33 5.59 22.15"}, {"state": "Ge in the third atomic layer (between the dimer rows)", "formula": "GeSi₂₂₃H₄₈", "forms_relaxed_by_dft": 1, "bonded_neighbours_Å": {"Ge38": "Si22 2.37, Si23 2.37, Si54 2.38, Si58 2.38"}, "loewdin_charges_e": {"Ge38": -0.07, "mean of all atoms": 0.04}, "gap_eV": {"r²SCAN+rVV10": 1.12, "HSE06-D3(BJ)": 1.55}, "band_edges_from_the_vacuum_eV": {"r²SCAN+rVV10": {"highest_filled": -4.87, "lowest_empty": -3.75}, "HSE06-D3(BJ)": {"highest_filled": -5.11, "lowest_empty": -3.56}}, "dipole_e_Å": 0.26, "positions_Å": "Si22 3.60 5.59 23.69; Si23 7.58 5.59 23.69; Ge38 5.59 5.59 22.40; Si54 5.59 3.70 20.95; Si58 5.59 7.48 20.96"}, {"state": "Ge in the third atomic layer (under a dimer row)", "formula": "GeSi₂₂₃H₄₈", "forms_relaxed_by_dft": 1, "bonded_neighbours_Å": {"Ge39": "Si59 2.34, Si55 2.34, Si23 2.37, Si24 2.37"}, "loewdin_charges_e": {"Ge39": -0.09, "mean of all atoms": 0.04}, "gap_eV": {"r²SCAN+rVV10": 1.12, "HSE06-D3(BJ)": 1.55}, "band_edges_from_the_vacuum_eV": {"r²SCAN+rVV10": {"highest_filled": -4.88, "lowest_empty": -3.75}, "HSE06-D3(BJ)": {"highest_filled": -5.11, "lowest_empty": -3.56}}, "dipole_e_Å": 0.26, "positions_Å": "Si23 7.53 5.59 23.71; Si24 11.11 5.59 23.71; Ge39 9.32 5.59 22.16; Si55 9.32 3.70 20.78; Si59 9.32 7.48 20.78"}, {"state": "Ge in the fourth atomic layer (between the dimer rows)", "formula": "GeSi₂₂₃H₄₈", "forms_relaxed_by_dft": 1, "bonded_neighbours_Å": {"Ge58": "Si74 2.38, Si75 2.38, Si42 2.38, Si38 2.38"}, "loewdin_charges_e": {"Ge58": -0.08, "mean of all atoms": 0.04}, "gap_eV": {"r²SCAN+rVV10": 1.12, "HSE06-D3(BJ)": 1.55}, "band_edges_from_the_vacuum_eV": {"r²SCAN+rVV10": {"highest_filled": -4.87, "lowest_empty": -3.75}, "HSE06-D3(BJ)": {"highest_filled": -5.11, "lowest_empty": -3.55}}, "dipole_e_Å": 0.26, "positions_Å": "Si38 5.59 5.57 22.41; Si42 5.59 9.35 22.41; Ge58 5.59 7.46 20.98; Si74 3.75 7.46 19.48; Si75 7.44 7.46 19.48"}, {"state": "Ge in the fourth atomic layer (under a dimer row)", "formula": "GeSi₂₂₃H₄₈", "forms_relaxed_by_dft": 1, "bonded_neighbours_Å": {"Ge59": "Si43 2.34, Si39 2.34, Si76 2.34, Si75 2.34"}, "loewdin_charges_e": {"Ge59": -0.09, "mean of all atoms": 0.04}, "gap_eV": {"r²SCAN+rVV10": 1.12, "HSE06-D3(BJ)": 1.55}, "band_edges_from_the_vacuum_eV": {"r²SCAN+rVV10": {"highest_filled": -4.87, "lowest_empty": -3.75}, "HSE06-D3(BJ)": {"highest_filled": -5.11, "lowest_empty": -3.56}}, "dipole_e_Å": 0.26, "positions_Å": "Si39 9.32 5.57 22.18; Si43 9.32 9.35 22.18; Ge59 9.32 7.46 20.79; Si75 7.38 7.46 19.48; Si76 11.26 7.46 19.48"}, {"state": "Ge in the sixth atomic layer", "formula": "GeSi₂₂₃H₄₈", "forms_relaxed_by_dft": 1, "bonded_neighbours_Å": {"Ge87": "Si102 2.35, Si75 2.36, Si71 2.36, Si103 2.37"}, "loewdin_charges_e": {"Ge87": -0.08, "mean of all atoms": 0.04}, "gap_eV": {"r²SCAN+rVV10": 1.12, "HSE06-D3(BJ)": 1.55}, "band_edges_from_the_vacuum_eV": {"r²SCAN+rVV10": {"highest_filled": -4.87, "lowest_empty": -3.75}, "HSE06-D3(BJ)": {"highest_filled": -5.11, "lowest_empty": -3.55}}, "dipole_e_Å": 0.26, "positions_Å": "Si71 7.41 3.70 19.52; Si75 7.41 7.48 19.52; Ge87 7.42 5.59 18.11; Si102 5.57 5.59 16.67; Si103 9.35 5.59 16.73"}, {"state": "Ge in the ninth atomic layer", "formula": "GeSi₂₂₃H₄₈", "forms_relaxed_by_dft": 1, "bonded_neighbours_Å": {"Ge139": "Si122 2.35, Si151 2.36, Si155 2.36, Si123 2.36"}, "loewdin_charges_e": {"Ge139": -0.08, "mean of all atoms": 0.04}, "gap_eV": {"r²SCAN+rVV10": 1.12, "HSE06-D3(BJ)": 1.55}, "band_edges_from_the_vacuum_eV": {"r²SCAN+rVV10": {"highest_filled": -4.87, "lowest_empty": -3.75}, "HSE06-D3(BJ)": {"highest_filled": -5.1, "lowest_empty": -3.55}}, "dipole_e_Å": 0.26, "positions_Å": "Si122 5.57 7.46 15.33; Si123 9.35 7.46 15.37; Ge139 7.47 7.46 13.94; Si151 7.46 5.57 12.53; Si155 7.46 9.35 12.53"}]}, "run_times": ["r²SCAN+rVV10 relaxation in our DFT code, with the learned potential PET-MAD choosing the steps, 8 runs (272 atoms): 86 to 159 s each on 16 vCPUs (AMD EPYC).", "r²SCAN+rVV10 single point in our DFT code, with a search for lower electronic states, 8 runs (272 atoms): 201 to 388 s each on 16 vCPUs (AMD EPYC).", "rev-vdW-DF2 single point in our DFT code, with a search for lower electronic states, 8 runs (272 atoms): 125 to 326 s each on 16 vCPUs (AMD EPYC, Intel Xeon).", "RPBE single point in our DFT code, with a search for lower electronic states, 8 runs (272 atoms): 106 to 262 s each on 16 vCPUs (AMD EPYC, Intel Xeon).", "HSE06-D3(BJ) single point in our DFT code, with a search for lower electronic states, 8 runs (272 atoms): 30 to 34 s each on one H200."]}